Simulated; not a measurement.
{"formula": "Sr4InBi8", "space_group": "Pmm2", "property": "Bader charges", "method": {"name": "r²SCAN+rVV10, with Bader's analysis of the density", "program": "our DFT code", "known_error": "In our tests on over 100 crystals, our DFT code's and VASP's mean charges of an element differed by 0.01 e in the median, and by about 0.3 e at most, in perchlorates, where our DFT code's match a calculation with all the electrons."}, "notes": ["Sites are numbered by element in the order of the structure's list, and are given only where an element's atoms differ by 0.05 e or more.", "A Bader charge is not an oxidation state: in a salt it's usually smaller, and in an alloy it also counts how the atoms share the space.", "Our own script averages the atoms' charges, and gives any maximum of the density on a bond between two like atoms of a non-metal or metalloid to those atoms.", "Electrons between the atoms, as in an electride, count as an atom's unless the density has a maximum there.", "The values leave out spin–orbit coupling."], "values": {"mean_charges_e": {"Sr": 1.37, "In": -0.14, "Bi": -0.67}, "charges_of_unlike_sites_e": {"Sr1": 1.36, "Sr2": 1.35, "Sr3": 1.34, "Sr4": 1.43, "Bi1": -0.51, "Bi2": -0.96, "Bi3": -0.71, "Bi4": -0.5, "Bi5": -0.68, "Bi6": -0.47, "Bi7": -0.96, "Bi8": -0.55}, "mean_basin_volumes_Å3": {"Sr": 21.5, "In": 29.9, "Bi": 40.3}}, "structure": {"cell": {"a": 4.584, "b": 4.988, "c": 19.161}, "sites": [["Sr", "1a", 0, 0, 0], ["Sr", "1b", 0, 0.5, 0.4603], ["Sr", "1c", 0.5, 0, 0.1851], ["Sr", "1d", 0.5, 0.5, 0.6811], ["In", "1a", 0, 0, 0.7551], ["Bi", "1a", 0, 0, 0.3292], ["Bi", "1a", 0, 0, 0.5999], ["Bi", "1b", 0, 0.5, 0.1544], ["Bi", "1b", 0, 0.5, 0.8556], ["Bi", "1c", 0.5, 0, 0.4801], ["Bi", "1c", 0.5, 0, 0.8589], ["Bi", "1d", 0.5, 0.5, 0.0395], ["Bi", "1d", 0.5, 0.5, 0.3142]], "relaxed_in": "r²SCAN+rVV10", "starting_structure": "a calculated one from the Alexandria database"}, "ground_state": {"method": "r²SCAN+rVV10", "program": "our DFT code", "energy_above_hull_meV_per_atom": 77, "magnetic_order": "none"}, "run_times": {"this_property": ["Our DFT code, r²SCAN+rVV10 single point with Bader charges (13 atoms, 216 k-points): 28 s on 16 vCPUs (AMD EPYC)."]}}